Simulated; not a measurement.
{"film": "silicon-rich hydrogenated amorphous silicon nitride (SiN:H) with 13% H", "guest": "Ge", "method": "Plane-wave PAW DFT in our DFT code, at Γ, in fixed periodic cells with one added atom of the guest. Many starts were proposed by a learned potential, and r²SCAN found every structure here, with a cutoff of 330 eV, coarse grids and a held total spin. Energies are single points at those structures, with a free spin and the program's search for lower electronic states, in r²SCAN, r²SCAN+rVV10 and PBEsol at 570 eV, and in HSE06 and DD-PBE0 at 510 eV. (The cutoffs are smooth, and the program's warnings quote their upper ends, 10% higher.) Another method may prefer another site, spin or path than r²SCAN's. DD-PBE0 is PBE0 with 1/ε∞ of exact exchange, here 0.25. A full shell with a wide gap was tested for a magnetic state only in r²SCAN. There is no spin–orbit coupling, and no thermal or zero-point term. A cell's highest filled and lowest empty Kohn–Sham levels are given where they lie at the guest, shifted for its images, which can put them outside the gap.", "cells": "The film is modelled by 5 periodic cells, with no surface, which were chosen from 12 for a low energy and a wide gap. Each was built from chosen groups, with no dangling bond, by Wooten, Winer and Weaire's bond switching on our own rough springs, at a chosen 2.6 g/cm³, so its chemistry is assumed, and a deposited film has more defects. The learned potential PET-MAD-S 1.6 then relaxed each, with or without a brief anneal, and kept whichever of 50 or more local disturbances lowered it, and r²SCAN+rVV10 relaxed it to zero stress. This record uses 2 of them.", "check_against_measurements": "We found no measured energy of solution or charge level to check these against. Ten ions' bonds in silica, two silicate glasses and As₂Se₃ were a mean of 3.7% from those in X-ray absorption, and mostly too long, which missed our mark of 3%. The measured ions have compensating charges nearby, which these lack, and six are in a glass of another composition.", "known_errors": "Cells scatter by a median 0.14 eV, and in 10 trials another seed's first search moved the stablest energy by a mean of 0.15 eV (each about 6% of a typical one), and at worst by 0.65 eV. In cells four times as large, 9 energies at charge +1 moved by a mean of 0.02 eV (about 1%), 16 at +2 by 0.10 eV (2%), and 10 at higher charges by 0.25 eV (5%), and at worst by 0.53 eV. About a tenth of charged sites have a potential that is centred away from the guest, and can be further off. VASP's r²SCAN, at the same structures, differed from 21 energies of solution by a mean of 0.04 eV (1.5%). A search twice as hard found a site over 0.1 eV lower for 16 of 81 charges, and ended that much higher for 3. Real films have rarer and deeper sites, and other defects, than a few small cells do, and their density may differ.", "film_alone": {"atoms_in_a_cell": {"Si": 52, "N": 56, "H": 16}, "density_g_per_cm3": 2.63, "r²SCAN_permittivity_at_Γ_as_a_median_of_three_cells": {"static": 7.06, "optical": 4.07}, "gap_at_Γ_eV": {"r²SCAN": 2.62, "r²SCAN+rVV10": 2.59, "PBEsol": 2.21, "HSE06": 3.29, "DD-PBE0": 4.03}, "flaws_summed_over_these_cells": {"Si with 3 bonds": 2}}, "definitions": "An energy of solution is that of moving one atom from its own crystal (diamond-type Ge, relaxed in each semilocal method on a dense mesh), or from the vacuum, to the lowest site found in a cell. Any electrons go to or from the middle of that method's gap. A real contact sets another Fermi level, and each eV higher adds the charge × 1 eV, so a negative energy needn't mean that the metal dissolves. A charge is the whole cell's, and needn't be the guest's oxidation state. Its images are corrected by Kumagai and Oba's scheme. Charges from 0 to +4 were tried. A learned potential relaxed over 100 starts in a cell, in its voids and its bonds, and at each charge r²SCAN relaxed the lowest few and some others. The guest replaces no atom, so a slow reaction with the film could end lower. A charge has values only if r²SCAN leaves no loose electron, hole or spin in the film in at least half of the cells, though the film's own bonds may take up or give a pair of electrons. A level under 0 or over the gap lies in a band. Two of the film's atoms count as bonded up to 0.33 Å over their covalent radii's sum, unless both are Si, Ge, B or P and they share two or more N, O or C neighbours. A bond is listed as broken or made only if their distance also changes by over 0.5 Å, and a metal's contacts with metals, Si or Ge aren't listed.", "stablest_charge_at_mid-gap": {"r²SCAN": "0", "r²SCAN+rVV10": "0", "PBEsol": "0", "HSE06": "0", "DD-PBE0": "0"}, "its_mean_energy_of_solution_eV": {"from_its_crystal": {"r²SCAN": 1.01, "r²SCAN+rVV10": 0.85, "PBEsol": 0.83}, "from_the_free_atom": {"r²SCAN": -2.87, "r²SCAN+rVV10": -3.21, "PBEsol": -3.32, "HSE06": -2.63, "DD-PBE0": -2.64}}, "references'_moments_μB": {"the_free_atom": 2.0}, "mean_charge_levels_over_the_valence_edge_eV": {"r²SCAN": {"+4/+2": -0.69, "+2/0": 0.06}, "r²SCAN+rVV10": {"+4/+2": -0.68, "+2/0": 0.06}, "PBEsol": {"+4/+2": -0.67, "+2/0": 0.03}, "HSE06": {"+4/+2": -0.26, "+2/0": 0.49}, "DD-PBE0": {"+4/+2": 0.1, "+2/0": 0.86}}, "methods_agree_on": {"the_stablest_charge": true, "the_sign_from_its_crystal": true, "the_sign_from_the_free_atom": true}, "by_charge": {"0": {"mean_from_its_crystal_eV": {"r²SCAN": 1.01, "r²SCAN+rVV10": 0.85, "PBEsol": 0.83}, "mean_from_the_free_atom_eV": {"r²SCAN": -2.87, "r²SCAN+rVV10": -3.21, "PBEsol": -3.32, "HSE06": -2.63, "DD-PBE0": -2.64}, "r²SCAN_lowest_sites": {"cell 1": {"from_its_crystal_eV": 1.31, "film's_bonds_changed": {"broken": {"Si–N": 2}, "made": {"Si–N": 1}}, "neighbours_Å": "N 1.95, Si 2.40, Si 2.79", "cell's_moment_μB": 0, "lowest_empty_level": {"over_the_film's_valence_edge_eV": 1.83, "share_on_the_guest": 0.27}, "atoms_within_3.6_Å_of_the_guest_xyz": "N -0.29 -1.43 -1.30; Si -1.47 -0.75 1.75; H 2.19 -0.85 -0.51; H 1.39 1.25 1.56; Si -2.78 0.25 0.03; Si -0.22 -0.87 -2.92; H 2.85 0.92 -0.78; Si -0.44 -3.02 -0.63; Si -2.07 2.37 -0.42; N 1.00 -3.00 0.39; N -1.34 2.69 1.12; N -0.52 0.89 -3.10; Si -0.60 2.38 -2.18; Si 2.43 -2.29 -0.32; N -2.10 0.42 2.84"}, "cell 2": {"from_its_crystal_eV": 0.72, "film's_bonds_changed": {"broken": {"Si–N": 1, "Si–H": 2}, "made": {"Si–H": 1}}, "neighbours_Å": "H 1.52, N 1.96, Si 2.34, Si 2.35", "cell's_moment_μB": 0, "atoms_within_3.6_Å_of_the_guest_xyz": "H -0.76 1.06 -0.79; N 1.91 0.00 -0.45; Si 0.40 0.08 2.30; Si -1.20 -2.02 0.10; H 0.71 2.46 -1.12; Si 2.04 -0.61 -2.08; Si 2.71 1.02 0.72; N 1.86 1.05 2.27; N 0.93 0.50 -2.98; N -2.81 -1.42 -0.46; H -2.88 0.58 1.26; Si -0.06 -2.32 2.33; H 2.59 -1.24 1.83; H 2.49 2.37 0.21; N 1.54 -2.29 -2.17; Si 1.25 2.18 -2.45; Si 1.26 -3.21 -0.74; N -0.53 -3.45 -0.65"}}}, "+1": {"mean_from_its_crystal_eV": {"r²SCAN": 2.32, "r²SCAN+rVV10": 2.15, "PBEsol": 2.04}, "mean_from_the_free_atom_eV": {"r²SCAN": -1.55, "r²SCAN+rVV10": -1.91, "PBEsol": -2.11, "HSE06": -1.3, "DD-PBE0": -1.3}, "r²SCAN_lowest_sites": {"cell 1": {"from_its_crystal_eV": 2.48, "charge_correction_in_that_eV": 0.19, "film's_bonds_changed": {"broken": {"Si–N": 2}, "made": {"Si–N": 1}}, "neighbours_Å": "N 1.91, Si 2.47, Si 2.82", "cell's_moment_μB": 1.0, "guest's_Hirshfeld_moment_μB": 0.2, "atoms_within_3.6_Å_of_the_guest_xyz": "N -0.33 -1.35 -1.32; H 2.17 -0.77 -0.55; H 1.38 1.32 1.55; Si -1.58 -0.72 1.76; Si -2.80 0.33 -0.01; N 0.97 -2.86 0.41; Si -0.46 -2.95 -0.64; Si -0.25 -0.79 -2.94; H 2.85 0.97 -0.77; Si -2.05 2.46 -0.44; N -1.34 2.73 1.10; Si 2.42 -2.21 -0.33; N -0.55 0.97 -3.11; Si -0.63 2.48 -2.23; N -2.15 0.46 2.83"}, "cell 2": {"from_its_crystal_eV": 2.17, "charge_correction_in_that_eV": 0.22, "film's_bonds_changed": {"broken": {"Si–N": 1, "Si–H": 2}, "made": {"Si–H": 1}}, "neighbours_Å": "H 1.53, N 1.93, Si 2.34, Si 2.35", "cell's_moment_μB": 1.0, "guest's_Hirshfeld_moment_μB": 0.06, "lowest_empty_level": {"over_the_film's_valence_edge_eV": 0.12, "share_on_the_guest": 0.05}, "atoms_within_3.6_Å_of_the_guest_xyz": "H -0.77 1.11 -0.71; N 1.88 0.00 -0.43; Si -1.24 -1.99 0.04; Si 0.32 0.25 2.32; H 0.68 2.49 -1.10; Si 2.01 -0.59 -2.08; Si 2.69 1.07 0.72; N 1.79 1.13 2.27; N 0.89 0.53 -2.95; N -2.85 -1.40 -0.45; H -2.89 0.60 1.26; H 2.44 -1.23 1.90; Si -0.21 -2.46 2.31; H 2.46 2.41 0.20; N 1.50 -2.26 -2.16; Si 1.23 -3.20 -0.74; Si 1.22 2.22 -2.44; N -0.57 -3.44 -0.65"}}}, "+2": {"mean_from_its_crystal_eV": {"r²SCAN": 3.51, "r²SCAN+rVV10": 3.31, "PBEsol": 2.98}, "mean_from_the_free_atom_eV": {"r²SCAN": -0.36, "r²SCAN+rVV10": -0.75, "PBEsol": -1.17, "HSE06": -0.33, "DD-PBE0": -0.33}, "r²SCAN_lowest_sites": {"cell 1": {"from_its_crystal_eV": 3.65, "charge_correction_in_that_eV": 0.91, "film's_bonds_changed": "none", "neighbours_Å": "N 2.12, N 2.16, N 2.26", "cell's_moment_μB": 0, "lowest_empty_level": {"over_the_film's_valence_edge_eV": 1.02, "share_on_the_guest": 0.46}, "atoms_within_3.6_Å_of_the_guest_xyz": "N -0.27 1.06 -1.82; N -1.91 -0.67 -0.76; N -0.31 2.15 0.61; H 0.36 -1.86 1.85; Si -0.33 2.65 -1.08; Si -1.91 0.40 -2.26; H 1.24 -0.84 -2.67; Si 1.14 0.62 -2.80; N -2.39 0.81 1.88; Si -3.11 -0.25 0.70; Si -1.87 2.43 1.49; Si 1.11 3.00 1.36; N 2.53 2.39 0.48; N 2.56 1.31 -2.11; Si 1.07 -1.46 3.09"}, "cell 2": {"from_its_crystal_eV": 3.38, "charge_correction_in_that_eV": 0.87, "film's_bonds_changed": {"broken": {"Si–Si": 1, "Si–N": 1, "Si–H": 2}, "made": {"Si–H": 1}}, "neighbours_Å": "H 1.53, N 1.93, Si 2.35, Si 2.38", "cell's_moment_μB": 0, "atoms_within_3.6_Å_of_the_guest_xyz": "H -0.83 1.07 -0.71; N 1.86 0.12 -0.50; Si 0.24 0.69 2.23; Si -1.34 -1.96 0.00; H 0.57 2.62 -1.21; Si 1.96 -0.43 -2.19; H 1.96 -1.15 1.91; Si 2.65 1.26 0.58; N 1.74 1.42 2.14; N -2.88 -1.23 -0.54; N 0.85 0.70 -3.06; H -2.93 0.80 1.15; Si 2.07 -2.42 1.12; Si 1.12 -3.07 -0.89; N 1.41 -2.08 -2.28; N -0.65 -3.32 -0.83; H 2.42 2.58 0.03"}}}, "+4": {"mean_from_its_crystal_eV": {"r²SCAN": 7.5, "r²SCAN+rVV10": 7.27, "PBEsol": 6.53}, "mean_from_the_free_atom_eV": {"r²SCAN": 3.62, "r²SCAN+rVV10": 3.21, "PBEsol": 2.38, "HSE06": 3.48, "DD-PBE0": 3.49}, "r²SCAN_lowest_sites": {"cell 1": {"from_its_crystal_eV": 7.92, "charge_correction_in_that_eV": 3.36, "film's_bonds_changed": {"broken": {"Si–H": 1}, "made": {"Si–N": 1, "N–H": 1}}, "neighbours_Å": "N 2.14, N 2.15, N 2.32", "cell's_moment_μB": 0, "atoms_within_3.6_Å_of_the_guest_xyz": "N 0.25 0.79 -1.97; N 1.72 0.81 1.00; N -0.23 2.28 0.34; H -0.67 0.58 -2.36; H -2.34 1.03 -0.26; H -1.53 -0.43 2.18; Si 0.43 2.43 -1.29; H -2.59 -1.16 0.67; N 0.25 -2.71 -1.15; H -1.25 -1.06 -2.57; Si 0.94 2.35 1.71; N 2.07 -2.16 0.66; Si -1.99 2.33 0.39; Si 2.80 -0.68 1.14; H -0.08 -3.14 -0.29; Si 3.00 1.43 -0.13; H -0.37 -0.42 3.33; N 2.13 2.38 -1.21; N -1.33 -0.13 3.15; Si -1.16 -2.47 -2.13; Si 2.00 -2.71 -1.03"}, "cell 2": {"from_its_crystal_eV": 7.08, "charge_correction_in_that_eV": 2.74, "film's_bonds_changed": {"broken": {"Si–Si": 2, "Si–N": 1, "Si–H": 2}, "made": {"Si–H": 2}}, "neighbours_Å": "H 1.53, N 1.94, Si 2.35, Si 2.37", "cell's_moment_μB": 0, "atoms_within_3.6_Å_of_the_guest_xyz": "H -0.83 1.05 -0.74; N 1.87 0.10 -0.50; Si 0.20 0.72 2.23; Si -1.33 -1.97 0.03; H 0.56 2.59 -1.16; H 1.93 -1.13 1.89; Si 1.97 -0.44 -2.19; Si 2.64 1.26 0.60; N 1.72 1.43 2.15; N -2.87 -1.22 -0.50; N 0.87 0.68 -3.04; H -2.93 0.83 1.18; Si 2.05 -2.40 1.12; Si 1.14 -3.07 -0.91; N -0.64 -3.31 -0.84; H 2.41 2.58 0.05; N 1.52 -2.15 -2.36"}}}}, "charges_with_no_value": {"+3": "In r²SCAN a hole lies in the film, or in a new bond between its anions, in most or all of the cells."}, "doubts": ["Some of these results are doubtful; see the notes after them."], "notes_on_the_results": {"doubts": ["No lower charge than the stablest was tried.", "At charge +1 in cell 2, the charge may only just stay at the guest, as it didn't in the search's first look, which can have been at another site."]}, "run_times": ["the guest's starting places, by geometry alone, 2 runs: 36 to 37 s each on 4 vCPUs (Intel Xeon).", "relaxations with a learned potential, and not DFT, 20 runs (125 atoms): 6 to 29 s each on one shared H100.", "relaxations at each charge, in r²SCAN at the searches' cutoff, in our DFT code, 2 runs (125 atoms): 1,789 to 6,982 s each on 8 vCPUs (AMD EPYC, Intel Xeon).", "single points in r²SCAN, then r²SCAN+rVV10, then PBEsol, with the search for lower states, in our DFT code, 10 runs (124 to 125 atoms): 62 to 273 s each on 8 vCPUs (AMD EPYC, AMD EPYC 9755, Intel Xeon).", "single points in HSE06, then DD-PBE0, with the search for lower states, in our DFT code, 2 runs (124 atoms): 13 to 14 s each on one H200.", "single points in HSE06, then DD-PBE0, with the search for lower states, in our DFT code, 8 runs (125 atoms): 14 to 37 s each on one H100.", "relaxations of the film with the guest taken out, in r²SCAN at the searches' cutoff, in our DFT code, 2 runs (124 atoms): 303 to 318 s each on 4 vCPUs (AMD EPYC 9755).", "single points in r²SCAN, with the search for lower states, in our DFT code, 2 runs (124 atoms): 178 to 231 s each on 8 vCPUs (AMD EPYC 9755, Intel Xeon 6975P-C).", "relaxations at each charge, in r²SCAN at the searches' cutoff, in our DFT code (125 atoms): 347 s on 4 vCPUs (AMD EPYC 9755).", "the free atom in r²SCAN, in our DFT code (1 atoms): 193 s on 8 vCPUs (AMD EPYC).", "the free atom in r²SCAN+rVV10, in our DFT code (1 atoms): 156 s on 8 vCPUs (AMD EPYC).", "the free atom in PBEsol, in our DFT code (1 atoms): 48 s on 8 vCPUs (AMD EPYC).", "the free atom in HSE06, in our DFT code (1 atoms): 116 s on 8 vCPUs (AMD EPYC).", "the free atom in DD-PBE0, in our DFT code (1 atoms): 82 s on 8 vCPUs (AMD EPYC).", "the guest's own crystal, relaxed in r²SCAN, in our DFT code (2 atoms): 9 s on 8 vCPUs (AMD EPYC).", "the guest's own crystal, relaxed in r²SCAN+rVV10, in our DFT code (2 atoms): 16 s on 8 vCPUs (AMD EPYC).", "the guest's own crystal, relaxed in PBEsol, in our DFT code (2 atoms): 8 s on 8 vCPUs (AMD EPYC)."]}